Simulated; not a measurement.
{"formula": "LiInThBr6", "space_group": "P-31c", "property": "refractive index and optical absorption", "method": {"name": "r²SCAN+rVV10 by independent particles, moved to HSE06's gap, without excitons, local fields, phonons or spin–orbit coupling", "program": "dft", "known_error": "In our tests on 54 crystals with direct gaps over 1.2 eV, it missed the refractive index measured below the gap by 3% on average, while Abbe numbers were about a quarter too high, and absorption near the edge was often only half the measured."}, "notes": ["The onsets share the error of HSE06's gap. In our tests on 31 oxides and halides of Zn, Cd, Ga, In, Ge, Sn or Sb, HSE06's gap was nearly always narrower than the measured one, by 0.55 eV on average.", "The remaining notes are on the crystal's structure and ground state.", "The gap of a halide in r²SCAN+rVV10 is typically 25 to 35% too narrow, by our tests.", "With spin–orbit coupling a gap in r²SCAN+rVV10 is usually too narrow, so it needn't be nearer the real one than the gap without."], "caution": "Some of these results are doubtful; see the notes after them.", "structure": {"cell": {"a": 7.188, "c": 13.838}, "sites": [["Li", "2c", "1/3", "2/3", 0.25], ["In", "2b", 0, 0, 0], ["Th", "2d", "2/3", "1/3", 0.25], ["Br", "12i", 0.01, 0.3734, 0.1327]], "relaxed_in": "r²SCAN+rVV10", "starting_structure": "a calculated one from the Alexandria database"}, "values": {"refractive_index_at_long_wavelengths": 1.94, "electronic_permittivity": 3.75, "refractive_index_at_589_nm": 2.0, "refractive_index_at_589_nm_by_polarisation": {"across c": 2.0, "along c": 2.01}, "birefringence_at_long_wavelengths": 0.003, "birefringence_at_589_nm": 0.008, "abbe_number": 19, "onset_of_direct_absorption_at_1_per_μm_eV": 3.93, "onset_above_band_gap_eV": 0.38, "onset_of_direct_absorption_at_10_per_μm_eV": 4.16, "direct_absorption_at_589_nm_per_μm": 0, "efficiency_of_an_ideal_solar_cell_0.5_μm_thick_by_direct_absorption_percent": 0.1}, "ground_state": {"method": "r²SCAN+rVV10", "program": "dft", "energy_above_hull_meV_per_atom": 41, "magnetic_order": "none"}, "notes_on_the_results": {"notes": ["Every transition is moved up by 0.84 eV, which makes the least direct gap 3.78 eV, as in HSE06. The band gap in HSE06 is 3.55 eV, and without phonons nothing is absorbed between the two.", "The transition across r²SCAN+rVV10's least direct gap, at Γ, is forbidden or nearly so: its Kane energy 2|p|²/m is under 0.01 eV. The first transition at that point whose mean Kane energy is 1 eV or more lies 1.23 eV higher.", "Some polarisation reaches 1 per μm at 3.87 eV, and at 4.06 eV all of them do, a spread of 0.19 eV. By axis, it is first reached at 4.06 eV across c and 3.87 eV along c.", "Up to 11 eV, the mean ε₂, smoothed by 0.1 eV, has peaks of 3.0 at 4.4 eV, 5.8 at 6.2 eV, 4.5 at 7.5 eV and 4.2 at 9.5 eV.", "Spin–orbit coupling, which is left out, narrows the least direct gap by 0.06 eV, and may move the onsets by as much."]}, "run_times": {"this_property": ["HSE06 single point with band energies (18 atoms, 32 k-points, bands at 1 k-point): 38 s on 32 vCPUs (Intel Xeon).", "r²SCAN+rVV10 single point with independent-particle optics (18 atoms, 32 k-points, 200 bands, k·p interpolation between the k-points): 2.6 min on 4 vCPUs (Intel Xeon).", "r²SCAN+rVV10 single point with independent-particle optics (18 atoms, 32 k-points, 1 k-point for the optics, 67 empty bands): 53 s on 4 vCPUs (Intel Xeon).", "Together these used 34 vCPU-minutes."]}}